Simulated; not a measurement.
{"formula": "Ba2Eu3Cu2Mn2O12", "space_group": "I4/mmm", "property": "plasma frequency and Fermi velocity", "method": {"name": "r²SCAN+U (U = 3 eV on Cu and 1.7 eV on Mn)", "program": "The DFT code and BoltzTraP2 26.3.1", "known_error": "In our tests on 28 metals, its plasma frequencies missed the measured ones by 13% in the median and were mostly too high, most of all in the magnets Fe and FeSn, at 1.7 and 2.6 times the measured."}, "notes": ["BoltzTraP2 interpolated the bands from 6731 irreducible k-points. The sums over the Fermi surface are at 300 K, without spin–orbit coupling, averaged over magnetic domains. The plasma frequency is Drude's, unscreened. All electrons are taken to have one mean free path λ, which isn't calculated. Correlations that make electrons heavier are left out.", "These figures depend on the U, and this method can leave a real Mott insulator metallic.", "These are the figures of the magnetic order that is given, and can change much with that order.", "The remaining notes are on the crystal's structure and ground state.", "r²SCAN can make the volume of a compound of divalent Eu 5% too small. It also binds trivalent Eu too weakly, by about 0.6 eV for each Eu atom beyond its usual error, in our test against measurement.", "r²SCAN+U can choose the wrong magnetic order, or give one to a crystal that really has none."], "caution": "Some of these results are doubtful; see the notes after them.", "values": {"plasma_frequency_eV": 1.41, "rms_fermi_velocity_1e5_m_per_s": 1.42, "resistivity_times_mean_free_path_1e-16_ohm_m2": 77.0, "lowest_plasma_frequency_eV": 0.11, "highest_plasma_frequency_eV": 1.72, "resistivity_times_mean_free_path_along_best_axis_1e-16_ohm_m2": 51.7, "resistivity_times_mean_free_path_along_worst_axis_1e-16_ohm_m2": null}, "structure": {"cell": {"a": 3.866, "c": 35.562}, "sites": [["Ba", "4e", 0, 0, 0.1036], ["Eu", "2a", 0, 0, 0], ["Eu", "4e", 0, 0, 0.2121], ["Cu", "4e", 0, 0, 0.4522], ["Mn", "4e", 0, 0, 0.3343], ["O", "4e", 0, 0, 0.2772], ["O", "4e", 0, 0, 0.3855], ["O", "8g", 0, 0.5, 0.0417], ["O", "8g", 0, 0.5, 0.17]], "relaxed_in": "r²SCAN+U (U = 3 eV on Cu and 1.7 eV on Mn)", "starting_structure": "a measured one from the Crystallography Open Database"}, "ground_state": {"method": "r²SCAN+U", "program": "dft", "energy_above_hull_meV_per_atom": 10, "magnetic_order": "antiferromagnetic"}, "notes_on_the_results": {"notes": ["The plasma frequency is 1.72 eV in the ab plane and 0.11 along c, with a root mean square of 1.41. On their own k-mesh, these sums have 0.47 states per eV and atom at the Fermi level.", "The resistivity times λ is 51.7 × 10⁻¹⁶ Ω m² in the ab plane and 4000 along c, with a harmonic mean of 77.0. A product of over 999 isn't given as a value, since it is only rough, and the k-mesh's noise can make it far too low.", "These figures aren't quite converged: between the two densest k-meshes that were used, the lowest, the middle and the highest plasma frequency differ by 0.07, 0.00 and 0.05 eV, and their root mean square by 2%.", "A plasma frequency under 0.2 eV may be mostly the k-mesh's noise.", "r²SCAN+U puts europium's filled 4f states too high, so the real crystal may be a semiconductor, with no Fermi surface.", "The remaining notes are on the crystal's structure and ground state.", "Its Eu has a moment of about 6 μB, which marks it as trivalent, or nearly so. The real trivalent ion has no moment in its ground state, since its orbital moment, which is left out here, cancels its spin. r²SCAN+U also puts its one empty majority-spin 4f level at or just above the Fermi level, which closes any real gap or makes it far too narrow.", "In its magnetic order, a distortion strains the crystal by up to 0.3% and shifts atoms by up to 0.02 Å, which is averaged out in the structure that is given.", "r²SCAN puts europium's filled 4f states too high, which often closes a gap. In that functional the crystal's electrons nearly fill whole bands, so the real one may well be a semiconductor."]}, "run_times": {"this_property": ["r²SCAN+U single point with band energies, 57 runs (42 atoms, 196 k-points, spin-polarised): from 2.4 min (bands at 46 k-points) to 7.8 min (bands at 240 k-points) on 16 vCPUs (AMD EPYC), summing to 4.6 h.", "BoltzTraP2, band interpolation and Boltzmann transport, 5 runs (42 atoms, 14 bands): from 3 s (137 irreducible k-points) to 28 s (2,318 irreducible k-points) on 4 vCPUs (AMD EPYC), summing to 47 s.", "BoltzTraP2, band interpolation and Boltzmann transport (42 atoms, 14 bands, 6,731 irreducible k-points): 2.0 min on 32 vCPUs (Intel Xeon).", "Together these used 74 vCPU-hours."]}}